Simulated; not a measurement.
{"formula": "Cu2GeS3", "space_group": "Cc", "property": "the gap's shift by zero-point motion and by warming, and its slope", "method": {"name": "the gap with temperature, starting from the crystal as relaxed in r²SCAN", "program": "VASP 6.6.1; our DFT code; the learned potential PET-OMAD; the learned potential PET-MAD", "settings": {"functional": "r2SCAN"}, "run_in": "r²SCAN", "by_quantity": ["band gap: r²SCAN's gap plus its shift to 300 K, by r²SCAN's harmonic phonons, and in part a learned potential's expansion of a structure that it relaxed and DFT didn't", "slope of the gap with temperature, zero-point shift of the gap: r²SCAN's harmonic phonons, and in part a learned potential's expansion of a structure that it relaxed and DFT didn't"], "in_general": "Second-order perturbation theory (Allen, Heine and Cardona, non-adiabatic) shifts the ground state's band edges by PBEsol's or r²SCAN's harmonic phonons, corrected for long polar waves. Thermal expansion comes from a learned potential, which relaxes the crystal itself, and its effect from the ground state's method. Anharmonicity, spin–orbit coupling and excitons are omitted. PBE's zero-point shifts mostly lie within 25% of measured ones (Miglio and others, 2020), and slopes are usually too gentle. A run that names no functional takes r²SCAN where the tool allows that for the crystal, and otherwise PBEsol. In our tests on 15 crystals, r²SCAN's zero-point shifts were 40% over measured ones at the median. PBEsol's shifts are ABINIT's or Quantum ESPRESSO 7.5's, with our own pseudopotentials. r²SCAN's are VASP's, from displaced supercells. Our scripts join the sums and work out α, the expansion, supercells' force constants and, outside ABINIT, the longest waves."}, "structure": {"cell": {"a": 6.423, "b": 11.211, "c": 6.443, "beta": 109.05}, "sites": [["Cu", "4a", 0, 0.0848, 0], ["Cu", "4a", 0.0043, 0.2521, 0.4993], ["Ge", "4a", 0.02, 0.4126, 0.0186], ["S", "4a", 0.3796, 0.0824, 0.1328], ["S", "4a", 0.3807, 0.2471, 0.6259], ["S", "4a", 0.384, 0.4155, 0.1243]], "relaxed_in": "r²SCAN", "starting_structure": "a calculated one from the Materials Project"}, "values": {"zero-point_shift_of_the_gap_with_r²SCAN's_phonons_in_meV": -70, "shift_of_the_gap_at_300_K_from_the_static_crystal's_with_r²SCAN's_phonons_in_meV": -103, "change_of_the_gap_with_temperature_near_300_K_with_r²SCAN's_phonons_in_meV/K": -0.22, "change_of_the_gap_with_temperature_near_300_K_at_a_fixed_lattice_with_r²SCAN's_phonons_in_meV/K": -0.122, "zero-point_shift_of_the_gap_at_a_fixed_lattice_with_r²SCAN's_phonons_in_meV": -44, "shift_of_the_gap_at_300_K_at_a_fixed_lattice_with_r²SCAN's_phonons_in_meV": -61, "band_gap_at_300_K_with_r²SCAN's_phonons_in_eV": 0.33, "Fröhlich_coupling_α_of_the_more_strongly_coupled_carrier_with_r²SCAN's_phonons": 0.2}, "notes_on_the_results": {"notes": ["The gap with temperature, by the non-adiabatic theory of Allen, Heine and Cardona in VASP, with r²SCAN's electrons and harmonic phonons in the ground state's own cell. Between the ground state's band edges this calculation has a gap of 0.44 eV.", "At a fixed lattice, zero-point motion moves the valence edge (at Γ) by +6 meV and the conduction edge (at Γ) by −38, and so the gap by −44. At 300 K these are −12, −72 and −61 meV.", "For comparison, the long-range field of polar phonons alone would bind a hole by 9 meV (α = 0.24, with ⟨√m⟩² = 0.76 electron masses), and an electron by 4 meV (α = 0.11, with ⟨√m⟩² = 0.14 electron masses). That is Fröhlich's αħω, with ε∞ = 11.5, ε₀ = 13.9 and a mean polar phonon of 37 meV. The Born charges and ε∞ are by perturbation theory in our DFT code, with r²SCAN.", "The phonons' mean energy is 26 meV. The atoms' root mean square displacements along one axis at 0 and 300 K are, in pm: S 5.0 and 9.1; Cu 5.2 and 11.9; Ge 4.1 and 8.6.", "The thermal expansion is by the quasi-harmonic approximation to first order, in the learned potential PET-OMAD, on a structure that the potential relaxed and DFT didn't. Put on the ground state's own cell, it changes the volume by +0.67% at 0 K and +1.11% at 300 K, by which temperature it has changed a by +0.50%, b by +0.23% and c by +0.40%. In r²SCAN that moves the gap by −27 and −43 meV, with a slope of −0.098 meV/K near 300 K. A second learned potential, PET-MAD, gives its own expansion, likewise of a structure that it relaxed, by which the gap in r²SCAN moves by −25 and −45 meV, with a slope of −0.105 meV/K. Such potentials' expansions are typically 10 to 20% off measurement, and they often err on which axis expands more.", "In all, the gap lies −70 meV from the static crystal's at 0 K, and −103 meV at 300 K. Near 300 K it changes by −0.220 meV/K: −0.122 by vibrations and −0.098 by expansion. With r²SCAN's static gap of 0.43 eV, that leaves 0.33 eV at 300 K.", "The phonons were calculated in one supercell, of 96 atoms and with one wave vector for its electrons, and interpolated to a mesh of 12×12×12, with a correction for longer polar waves. Halving that mesh moves the shifts at 0 and 300 K by 5 and 3 meV, and the slope by 0.01 meV/K."], "on_the_method": {"caveats": ["A second learned potential, PET-MAD, gives its own expansion, likewise of a structure that it relaxed, by which the gap in r²SCAN moves by −25 and −45 meV, with a slope of −0.105 meV/K. Such potentials' expansions are typically 10 to 20% off measurement, and they often err on which axis expands more."]}}, "run_times": {"this_calculation": ["Our DFT code, r²SCAN single point, 8 runs (12 atoms, 192 k-points): 22 to 48 s each on 4 vCPUs (AMD EPYC), summing to 3.8 min.", "Our DFT code, r²SCAN DFPT permittivity and Born charges with their ground state (12 atoms, 192 k-points, further k-points of its own for the field's response): 94 s on 16 vCPUs (AMD EPYC).", "The learned potential PET-OMAD, relaxation, and quasi-harmonic phonons in supercells (12-atom unit cell): 96 s on 4 vCPUs (AMD EPYC).", "Our DFT code, r²SCAN single point with band energies, 7 runs (12 atoms, 108 k-points, bands at 58 k-points): 7 to 14 s each on 16 vCPUs, summing to 64 s.", "Our DFT code, r²SCAN single point with band energies, 3 runs (12 atoms, 108 k-points): from 14 s (bands at 6 k-points) to 14 s (bands at 8 k-points) on 4 vCPUs (AMD EPYC), summing to 42 s.", "The learned potential PET-MAD, relaxation, and quasi-harmonic phonons in supercells (12-atom unit cell): 2.4 min on 4 vCPUs (AMD EPYC)."]}}